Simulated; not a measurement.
{"formula": "MnFe2", "space_group": "I4_1/amd", "property": "orbital make-up of the electronic states", "method": {"name": "r²SCAN, with Löwdin's projections of the states", "program": "our DFT code", "known_error": "In our tests on 61 crystals, our DFT code and VASP agreed within 0.05 eV on a centre and 1 point on a share nine times in ten, but another choice of orbitals often changes a share by 10 to 60% of itself, and typically moves a centre by 0.1 eV, or by 0.3 for an early metal's d and 0.7 for a metal's p."}, "notes": ["Our DFT code projects the states on free atoms' orbitals, made orthogonal by Löwdin's method, and our own script averages over energy, so counts and shares are approximate.", "A shell's centre is the mean energy of the middle 80% of its filled states, over all its element's atoms, and its marks are the means around their 10% and 90% points. Its count includes its share of the bonds, so a formally empty shell has one too.", "Energies are from the Fermi level, and states are counted down to −12 eV. A shell may have gaps between its marks, so its centre is a mean and needn't be a level. Weight in a distant band can pull a mark far out, and the centre too.", "Densities of states are of both spins, and are converged to about 5%, except beside narrow peaks and in dips. Those at the Fermi level are averaged over about 0.1 eV, so beside a steep edge they take in its tail.", "The rest of the states lies in shells that aren't named, such as most elements' outer s, or in no orbital, as between the atoms. Most metals' empty p shells aren't projected on, so their neighbours' counts and shares take in part of that weight.", "The remaining notes are on the crystal's structure and ground state.", "r²SCAN puts the magnetic metals Cr, Fe and Co too low in energy beside many of their compounds, so one that has been made can seem unstable, most of all where that element is among its competing phases.", "r²SCAN can give a metal moments that are too large, or that the real one lacks, and can choose the wrong order.", "r²SCAN's large moments on Mn made several metals' volumes over 5% too large in our tests."], "structure": {"origin_choice": 2, "cell": {"a": 3.731, "c": 22.106}, "sites": [["Mn", "8e", 0, 0.25, 0.2906], ["Fe", "8e", 0, 0.25, 0.1247], ["Fe", "8e", 0, 0.25, 0.7973]], "relaxed_in": "r²SCAN", "starting_structure": "a calculated one from the Alexandria database"}, "values": {"filled_shells": {"Mn 3d": {"electrons_per_atom": 5.7, "centre_eV": -2.79, "lower_mark_eV": -4.6, "upper_mark_eV": -1.1}, "Fe 3d": {"electrons_per_atom": 6.7, "centre_eV": -3.01, "lower_mark_eV": -4.9, "upper_mark_eV": -1.1}}, "states_at_the_fermi_level_per_eV_per_atom": 0.35, "mean_states_per_eV_per_atom_in_ranges_from_the_fermi_level": {"−1.5 to 0 eV": 0.81, "−0.3 to 0 eV": 0.39, "0 to 0.3 eV": 0.59, "0 to 1.5 eV": 1.06}, "shares_at_the_fermi_level_percent": {"Fe 3d": 59, "Mn 3d": 19, "the rest": 23}, "states_at_the_fermi_level_per_eV_per_atom_of_its_element": {"Mn 3d": 0.2, "Fe 3d": 0.31}}, "ground_state": {"method": "r²SCAN", "program": "our DFT code", "energy_above_hull_meV_per_atom": 101, "magnetic_order": "antiferromagnetic"}, "notes_on_the_results": {"notes": ["Within 1.5 eV of the Fermi level the density of states, per eV and atom and averaged over about 0.1 eV, is highest (1.69) at +0.50 eV. It stays above half of that from +0.33 to +1.43 eV. Within 1.5 eV of the Fermi level it is lowest (0.26) at −0.10 eV."]}, "run_times": {"this_property": ["Our DFT code, r²SCAN single point with density of states (12 atoms, 10×10×10 k-mesh, 18×18×18 k-mesh for the density of states, spin-polarised): 5.8 min on 16 vCPUs (Intel Xeon)."]}}